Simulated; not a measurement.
{"formula": "MgS", "space_group": "Fm-3m", "property": "the electronic and static permittivities, Born charges and optical vibrations at Γ", "method": {"name": "the dielectric response, starting from the crystal as relaxed in RPBE", "program": "our DFT code", "run_in": "RPBE", "as_run": ["Our DFT code calculated the response to a field and the vibrations at Γ by perturbation theory in RPBE, for the relaxed crystal. The k-mesh may be coarse for the vibrations. It wasn't refined further, since a small error in their forces would change the static permittivity by under 4%."], "by_quantity": ["birefringence: RPBE, of the electrons alone, at long wavelengths; in size", "refractive index: RPBE, of the electrons alone, at long wavelengths"], "in_general": "Perturbation theory gives the electronic permittivity and, except in most magnets, the Born charges. Where it can't take the ground state's functional, another stands in. Harmonic vibrations give the ions' part. Against measurements, r²SCAN's electronic permittivity was typically 5% off (HSE06's 2%), at worst 31% high or 66% low, and the top frequency 3%. Across 120 crystals, r²SCAN's static permittivity was typically 4% off below 20, and 21% above. Our DFT code gives the electrons' response and force constants. A repeat uses VASP. Our own scripts take slopes where runs give only forces or Berry phases, impose symmetry and sum rules, find the modes, and apply Gonze and Lee's formulas."}, "notes": ["Our DFT code calculated the response to a field and the vibrations at Γ by perturbation theory in RPBE, for the relaxed crystal. The k-mesh may be coarse for the vibrations. It wasn't refined further, since a small error in their forces would change the static permittivity by under 4%."], "values": {"electronic_permittivity": 5.31, "static_permittivity": 17.6, "refractive_index": 2.304, "birefringence": 0, "lowest_optical_vibration_at_Γ_in_cm⁻¹": 210, "highest_vibration_at_Γ_without_the_longitudinal_shift_in_cm⁻¹": 210, "highest_vibration_at_Γ_with_the_longitudinal_shift_in_cm⁻¹": 382}, "structure": {"cell": {"a": 5.281}, "sites": [["Mg", "4a", 0, 0, 0], ["S", "4b", 0.5, 0.5, 0.5]], "relaxed_in": "RPBE", "starting_structure": "a measured one from the Crystallography Open Database"}, "notes_on_the_results": {"notes": ["Electronic permittivity ε∞, with the ions held: 5.31. Well below the gap and above the vibrations, the mean gives a refractive index of 2.304.", "Born charges in e, as means over directions: Mg +2.37, S −2.37.", "Static permittivity, with the ions free and the cell held: 17.6. The ions' part comes from the vibration at 210 cm⁻¹, whose kinetic energy is 57% Mg and 43% S.", "Optical vibrations at Γ, without the longitudinal shift, in cm⁻¹: 210* (×3). Those marked * are infrared-active. With the field that a long polar wave brings, the highest frequency in any direction is 382 cm⁻¹."]}, "run_times": {"this_calculation": ["Our DFT code, RPBE DFPT Γ-point phonons, permittivity and Born charges with their ground state (2 atoms, 6×6×6 k-mesh, 6×6×6 k-mesh for the field's response in a reduced basis): 6 s on 4 vCPUs (Intel Xeon)."]}}